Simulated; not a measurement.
{"title": "Dissociative adsorption, on bare Ta(110): CCTBA dissociates at its Co–C bond", "sort": "dissociative adsorption", "process": "Steps of this sort occur in chemical vapour and atomic layer deposition. These molecules and this surface are one of many combinations that were calculated for comparison, and need not be a working process.", "equation": "CCTBA → CO* + C₁₁H₁₀Co₂O₅*", "notation": "A star marks what is bound to the surface.", "surface": "bare Ta(110)", "molecules": ["CCTBA, dicobalt hexacarbonyl tert-butylacetylene"], "series": [{"series": "on several surfaces: CCTBA dissociates at its Co–C bond", "what_changes": "the surface", "here": "bare Ta(110)"}], "method": {"slab": "The slab was cut from the bulk crystal, with 4 atomic layers. The lowest 2 are held at the bulk's places. The cell has r²SCAN+rVV10's own lattice constants. For this record DFT relaxed all but the 32 held atoms of the slab's 64 (Ta₆₄), in a periodic cell of 11.41 by 11.41 Å at 109° (1.23 nm²) that is 30 Å high.", "dft": "Plane-wave PAW DFT in our DFT code, with a cutoff of 540 eV (around which the plane waves fade out), a 3×3 mesh of k-points shifted from Γ by 0.5 and 0.5 of a step, Gaussian smearing of 0.2 eV and a dipole correction. Each gas is one molecule in a box, at the same cutoff. Structures were converged on r²SCAN+rVV10's own forces, to 0.03 eV/Å unless a doubt says otherwise, by our optimiser, in which a learned potential only chooses the next point. Each energy is then a single point with a search for lower electronic states, magnetic ones included. The values in rev-vdW-DF2 and RPBE are such single points on r²SCAN+rVV10's structures, and not those methods' own minima or saddles. RPBE has no dispersion term, so can put a state that dispersion binds, as it does a large adsorbed molecule, far too high. The values on a finer k-mesh are single points on the same structures.", "search": "Paths were searched with the potential PET-MAD (PET-MAD-S 1.6, learned from r²SCAN without spin), with D3(BJ) added. From 3 choices of reacting atoms it relaxed 224 poses with the bonds half made, tried to climb from 35 of them to saddles, and drove the bonds from 20 other starts, and found 15 paths, repeats included. The choices were of these sorts: over one Ta atom; with the molecule's Co brought to a Ta atom bonded to ten Ta, and its C to a Ta atom bonded to ten Ta. A second learned potential made 140 further searches for saddles and relaxed 200 poses of the adsorbed gas. 2 of the lowest paths were then tried in DFT. The record gives one that runs downhill from the gas if there is one, and otherwise the lowest, preferring those without side reactions. Each saddle has a negative curvature in DFT, and was followed down on both sides. A lower path, or another reaction altogether, may exist. Any barrier between the gas and the path's start wasn't searched for in DFT.", "zero_point_terms": "They are harmonic, from the vibrations of 9 atoms at and around the reacting bonds, with all the others held. Each is for r²SCAN+rVV10's own states, and needn't suit a method whose value is between others. None is given for a value whose free molecule isn't wholly among those atoms.", "warnings": "The optimiser's points go through the program's interface for dynamics, which can warn of a trajectory's energy whenever the search jumps to an unrelated structure. A real change of electronic state at a given structure shows against its single point, and is then listed as a doubt."}, "known_errors": ["This sort of step missed our check against measurements. Against 10 barriers from the gas to the dissociation of H₂, CH₄ and NH₃ on elemental metals, derived from experiments, r²SCAN+rVV10 was off by 0.34 eV on average (55% of their mean size), and too low in 9. Of 24 differences over 0.3 eV between those cases, r²SCAN+rVV10 had the right sign in 24, and was off by 0.26 eV (35%) on average. Most of the references are for a rigid face, where ours relaxes. That of H₂ on Ru is on the way in from the gas, where ours is a later saddle. No precursor was checked.", "In 97 random steps of this kind, searched with one potential, a second search with twice the tries found a path more than 0.1 eV lower, or one with no barrier, in 16, where barriers averaged 0.9 eV. Three slower ones hadn't ended, and neither search can find a mechanism that wasn't among its routes.", "On our structures, mostly of non-metals, VASP's single points repeated 133 of r²SCAN+rVV10's barriers to 0.008 eV on average (1% of their mean size), and 159 reaction energies to 0.012 eV (1%). A finer k-mesh moved such values by under 0.01 eV on average (under 1%), and by 0.17 eV at most.", "Energies are electronic ones, extrapolated to no smearing, with no zero-point, thermal or entropy terms and no spin–orbit coupling. They hold for this slab and coverage, and the slab's size wasn't varied for this case."], "reacting_bonds": {"site_and_mechanism": "over one Ta atom", "bonds_to_break": ["Co71–C72"], "pairs_that_the_search_drew_together": ["Co71–Ta50", "C72–Ta50"]}, "outcome": "One saddle was found on the path.", "values": [{"quantity": "barrier", "definition": "The energy of the saddle less that of the path's start.", "eV": {"r²SCAN+rVV10": 0.22, "rev-vdW-DF2": 0.24, "RPBE": 0.15, "r²SCAN+rVV10 on a finer k-mesh": 0.23}, "agreement": "The slab's 2 methods with dispersion span 0.02 eV, or 9% of r²SCAN+rVV10's value.", "zero_point_term_to_add_eV": {"r²SCAN+rVV10": -0.01}}, {"quantity": "saddle's energy from the gas", "definition": "The energy of the saddle less that of the reactants apart. It's negative where the saddle lies below the gas's level.", "eV": {"r²SCAN+rVV10": -10.12, "rev-vdW-DF2": -8.56, "RPBE": -5.15, "r²SCAN+rVV10 on a finer k-mesh": -10.1}, "agreement": "The slab's 2 methods with dispersion agree on the sign, and span 1.56 eV, or 15% of r²SCAN+rVV10's value. RPBE, without dispersion, has the same sign as r²SCAN+rVV10."}, {"quantity": "reverse barrier", "definition": "The energy of the saddle less that of the path's end.", "eV": {"r²SCAN+rVV10": 0.23, "rev-vdW-DF2": 0.19, "RPBE": 0.17, "r²SCAN+rVV10 on a finer k-mesh": 0.23}, "agreement": "The slab's 2 methods with dispersion span 0.04 eV, or 17% of r²SCAN+rVV10's value.", "zero_point_term_to_add_eV": {"r²SCAN+rVV10": -0.01}}, {"quantity": "adsorption energy", "definition": "The energy of the path's start less that of the reactants apart. It's negative where the gas binds, before it reacts. Only places near the reacting sites were searched.", "eV": {"r²SCAN+rVV10": -10.34, "rev-vdW-DF2": -8.81, "RPBE": -5.29, "r²SCAN+rVV10 on a finer k-mesh": -10.33}, "agreement": "The slab's 2 methods with dispersion agree on the sign, and span 1.53 eV, or 15% of r²SCAN+rVV10's value. RPBE, without dispersion, has the same sign as r²SCAN+rVV10."}, {"quantity": "reaction energy", "definition": "The energy of the path's end less that of the reactants apart. It's negative where the step releases energy. The product is the minimum in which this path ends, and may not be the lowest.", "eV": {"r²SCAN+rVV10": -10.35, "rev-vdW-DF2": -8.75, "RPBE": -5.32, "r²SCAN+rVV10 on a finer k-mesh": -10.33}, "agreement": "The slab's 2 methods with dispersion agree on the sign, and span 1.60 eV, or 15% of r²SCAN+rVV10's value. RPBE, without dispersion, has the same sign as r²SCAN+rVV10."}, {"quantity": "reaction energy to the lowest product found"}], "notes": ["In the potential, 1 of the 15 paths that were found reached the product with no saddle.", "No rate is given, since the barrier or the vibrations that were calculated don't support one."], "states": {"about": "All of these are r²SCAN+rVV10's, unless a key names another method. An atom's number is its place in the cell, and a bonded neighbour is any atom within about 1.3 times the sum of the covalent radii, which at a saddle can be a mere contact. Energies count from the surface before the step, with any arriving gas far away. An imaginary wavenumber is from DFT's curvature along a direction that the optimiser's model gave, so its size is a lower limit. Stiff vibrations are the harmonic ones above 1300 cm⁻¹, of the atoms around the reacting bonds alone. Where a molecule has no bound empty level, its LUMO is a state of its box. A d band's centre is taken from 10 eV below the Fermi level to 5 eV above. The dipole is the whole cell's, and is positive where its positive end is on top.", "in_order": [{"state": "the surface before the step", "is": "a minimum", "bonded_neighbours_Å": {"Ta50": "10 Ta at 2.78 to 3.30"}, "bader_charges_e": {"Ta50": -0.13}, "work_function_eV": 4.98, "d_band_centres_from_the_fermi_level_eV": {"Ta50": 0.65}, "dipole_e_Å": 0.04}, {"state": "the arriving gas", "is": "a molecule of Co₂C₁₂H₁₀O₆", "lengths_Å": {"Co71–C72": 1.78}, "stiff_vibrations_per_cm": [1537, 1620, 1656, 2080, 3228], "bonded_neighbours_Å": {"Co71": "C76 1.75, C72 1.78, C74 1.78, C70 1.94, C69 1.97, Co78 2.45", "C72": "O73 1.14, Co71 1.78"}, "bader_charges_e": {"Co71": 0.66, "C72": 1.01}, "homo_lumo_gap_eV": {"r²SCAN+rVV10": 2.75}}, {"state": "the path's start", "is": "a minimum", "energy_eV": -10.34, "lengths_Å": {"Co71–C72": 2.06, "Co71–Ta50": 2.59, "C72–Ta50": 2.19}, "stiff_vibrations_per_cm": [1497, 1618, 3181], "bonded_neighbours_Å": {"Ta50": "C74 2.11, C72 2.19, Co71 2.59, 9 Ta at 2.70 to 3.22", "Co71": "C76 1.74, C70 1.94, C74 1.97, C69 1.97, C72 2.06, Co78 2.58, Ta50 2.59, Ta49 2.80, Ta54 3.00", "C72": "O73 1.40, Co71 2.06, Ta50 2.19, Ta49 2.23, Ta61 2.28, Ta62 2.53"}, "bader_charges_e": {"Ta50": 0.64, "Co71": 0.46, "C72": -0.55, "sum over the atoms from the gas": -6.44}, "work_function_eV": 4.55, "dipole_e_Å": 0.32, "other_bonds_since_the_reactants": "Ta49–Co71, Ta49–C72, Ta49–Co78, Ta49–C81, Ta49–O82, Ta50–C74, Ta52–C81, Ta52–O82 and 18 more formed"}, {"state": "the saddle", "is": "a saddle", "energy_eV": -10.12, "lengths_Å": {"Co71–C72": 2.84, "Co71–Ta50": 2.61, "C72–Ta50": 2.1}, "imaginary_wavenumber_per_cm": 54, "stiff_vibrations_per_cm": [1515, 1596, 3189], "bonded_neighbours_Å": {"Ta50": "C72 2.10, C74 2.14, Co71 2.61, 9 Ta at 2.74 to 3.33", "Co71": "C76 1.74, C74 1.93, C70 1.94, C69 1.95, Co78 2.46, Ta50 2.61, Ta54 2.85, Ta49 3.06", "C72": "O73 1.43, Ta50 2.10, Ta49 2.21, Ta61 2.23, Ta62 2.30"}, "bader_charges_e": {"Ta50": 0.75, "Co71": 0.39, "C72": -0.78, "sum over the atoms from the gas": -6.71}, "work_function_eV": 4.43, "dipole_e_Å": 0.4, "other_bonds_since_the_reactants": "Ta49–Co71, Ta49–C72, Ta49–Co78, Ta49–C81, Ta49–O82, Ta50–C74, Ta52–C81, Ta52–O82 and 19 more formed, and Ta50–Ta61 parted"}, {"state": "the path's end", "is": "a minimum", "energy_eV": -10.35, "lengths_Å": {"Co71–C72": 3.48, "Co71–Ta50": 2.63, "C72–Ta50": 2.1}, "stiff_vibrations_per_cm": [1497, 1589, 3181], "bonded_neighbours_Å": {"Ta50": "C72 2.10, C74 2.16, Co71 2.63, 9 Ta at 2.81 to 3.52", "Co71": "C76 1.74, C74 1.87, C70 1.92, C69 1.93, Co78 2.54, Ta50 2.63, Ta54 2.66", "C72": "O73 1.56, Ta50 2.10, Ta61 2.14, Ta49 2.18, Ta62 2.21, Ta34 2.37"}, "bader_charges_e": {"Ta50": 0.82, "Co71": 0.34, "C72": -1.18, "sum over the atoms from the gas": -7.2}, "work_function_eV": 4.58, "dipole_e_Å": 0.3, "other_bonds_since_the_reactants": "Ta34–C72, Ta49–C72, Ta49–C81, Ta49–O82, Ta50–C74, Ta52–C81, Ta52–O82, Ta53–Co78 and 19 more formed, and Ta50–Ta61 parted"}]}, "structures": {"about": "Positions in Å of the reacting groups and the atoms that hold them, with the vacuum along +z. The slab is periodic in its plane, so two bonded atoms may be printed a cell apart. The minima and saddles are r²SCAN+rVV10's.", "the path's start": "Ta34 1.87 6.71 10.61; Ta49 3.61 5.52 13.14; Ta50 2.94 8.36 12.83; Ta52 4.78 2.63 12.87; Ta53 6.55 5.07 12.84; Ta54 5.88 7.92 13.15; Ta55 4.74 10.81 12.88; Ta57 9.33 5.30 13.03; Ta58 8.73 8.18 12.95; Ta59 7.61 10.76 12.95; Ta61 0.78 5.29 12.95; Ta62 0.17 8.15 13.04; C65 3.54 6.20 18.83; C66 3.65 5.36 17.55; C67 4.47 4.10 17.85; C68 2.25 4.94 17.09; C69 4.35 6.19 16.50; C70 5.14 7.28 16.42; Co71 3.68 7.47 15.15; C72 2.04 6.80 14.09; O73 0.72 6.75 14.53; C74 4.33 9.09 14.24; O75 5.56 9.64 14.53; C76 2.60 8.32 16.20; O77 1.86 8.90 16.87; Co78 5.78 5.96 15.16; C79 6.96 5.24 16.22; O80 7.77 4.79 16.88; C81 5.14 4.35 14.24; O82 3.91 3.79 14.49; C83 7.46 6.63 14.05; O84 8.78 6.71 14.52; H85 3.04 5.62 19.60; H86 2.97 7.11 18.66; H87 4.53 6.48 19.19; H88 5.46 4.35 18.26; H89 3.95 3.50 18.60; H90 4.61 3.49 16.96; H91 1.62 5.81 16.91; H92 2.29 4.35 16.18; H93 1.78 4.34 17.87; H94 5.62 8.01 17.06", "the saddle": "Ta34 1.88 6.73 10.75; Ta49 3.65 5.54 13.08; Ta50 3.12 8.45 12.99; Ta52 4.75 2.69 12.90; Ta53 6.59 5.14 12.83; Ta54 6.01 7.93 13.12; Ta55 4.71 10.89 12.88; Ta57 9.35 5.28 13.01; Ta58 8.78 8.16 12.93; Ta59 7.54 10.68 13.02; Ta61 0.71 5.10 12.97; Ta62 0.21 8.17 12.95; C65 3.08 6.64 18.52; C66 4.25 5.84 17.94; C67 5.36 5.77 19.01; C68 3.77 4.43 17.60; C69 4.79 6.55 16.72; C70 5.67 7.52 16.43; Co71 4.14 7.65 15.25; C72 1.94 6.83 13.64; O73 0.72 6.68 14.35; C74 4.66 9.22 14.25; O75 5.93 9.81 14.40; C76 2.86 8.49 16.08; O77 2.04 9.11 16.59; Co78 6.00 6.05 15.21; C79 7.05 5.05 16.18; O80 7.77 4.38 16.76; C81 5.22 4.45 14.24; O82 4.01 3.90 14.55; C83 7.56 6.63 14.10; O84 8.89 6.69 14.52; H85 2.75 6.17 19.45; H86 2.23 6.65 17.83; H87 3.36 7.67 18.74; H88 5.70 6.77 19.28; H89 4.98 5.29 19.91; H90 6.22 5.20 18.66; H91 2.98 4.47 16.85; H92 4.58 3.82 17.21; H93 3.38 3.95 18.50; H94 6.29 8.27 16.89", "the path's end": "Ta34 1.88 6.73 10.83; Ta49 3.67 5.53 13.11; Ta50 3.21 8.42 13.14; Ta52 4.74 2.71 12.92; Ta53 6.61 5.17 12.81; Ta54 6.08 7.95 13.28; Ta55 4.69 10.89 12.87; Ta57 9.39 5.27 12.96; Ta58 8.82 8.16 12.93; Ta59 7.56 10.68 13.00; Ta61 0.72 5.00 13.00; Ta62 0.22 8.19 12.93; C65 4.73 8.05 18.86; C66 5.38 6.79 18.26; C67 6.77 6.63 18.90; C68 4.51 5.57 18.55; C69 5.52 7.02 16.79; C70 6.26 7.80 15.98; Co71 4.45 7.76 15.36; C72 1.90 6.78 13.21; O73 0.71 6.64 14.20; C74 4.73 9.32 14.37; O75 5.99 10.00 14.36; C76 2.86 7.61 16.04; O77 1.86 7.58 16.62; Co78 6.22 5.94 15.27; C79 6.90 4.71 16.27; O80 7.36 3.80 16.82; C81 5.32 4.50 14.28; O82 4.12 3.97 14.61; C83 7.69 6.49 14.09; O84 9.00 6.69 14.48; H85 4.65 7.94 19.94; H86 3.73 8.21 18.46; H87 5.33 8.94 18.65; H88 7.40 7.49 18.70; H89 6.66 6.53 19.99; H90 7.28 5.73 18.55; H91 3.52 5.69 18.10; H92 4.96 4.66 18.16; H93 4.38 5.45 19.63; H94 7.03 8.55 16.10"}, "run_times": ["search for the step's paths with the learned potential PET-MAD and D3(BJ) (94 atoms): 2,612 s on 16 vCPUs (Intel Xeon).", "first guesses at the step's saddles with the learned potential PET-MAD and D3(BJ) (94 atoms): 371 s on 16 vCPUs (AMD EPYC).", "searches for saddles and their ends with a learned potential, and not DFT, 3 runs (94 atoms): 15 to 272 s each on one shared H100.", "turning groups about their bonds, with no energies: 2 s on 4 vCPUs (Intel Xeon).", "relaxations with a learned potential, and not DFT, 2 runs (94 atoms): 40 to 101 s each on one shared H100.", "checks of the proposed structures with the learned potential PET-MAD and D3(BJ), 2 runs (94 atoms): 23 to 191 s each on 8 vCPUs (Intel Xeon).", "r²SCAN+rVV10 relaxation in our DFT code, with the learned potential PET-MAD choosing the steps, 8 runs (64 to 94 atoms): 277 to 2,060 s each on 16 vCPUs (AMD EPYC, Intel Xeon).", "r²SCAN+rVV10 single point in our DFT code, with a search for lower electronic states (64 atoms): 2,840 s on 16 vCPUs (Intel Xeon).", "r²SCAN+rVV10 relaxation of a molecule in our DFT code, with the learned potential PET-MAD choosing the steps (30 atoms): 80 s on 16 vCPUs (AMD EPYC).", "r²SCAN+rVV10 single point of a molecule in our DFT code, with a search for lower electronic states, 2 runs (30 atoms): 110 to 122 s each on 16 vCPUs (AMD EPYC).", "r²SCAN+rVV10 search for saddles and their ends in our DFT code, with the learned potential PET-MAD choosing the steps (94 atoms): 22,667 s on 16 vCPUs (Intel Xeon).", "a run of our DFT code that needed more memory, 12 runs (94 atoms): 385 to 2,868 s each on 16 vCPUs (AMD EPYC, AMD EPYC 9755, Intel Xeon, Intel Xeon 6975P-C, Intel Xeon Platinum 8488C).", "r²SCAN+rVV10 single point in our DFT code, with a search for lower electronic states, 14 runs (94 atoms): 937 to 2,261 s each on 32 vCPUs (AMD EPYC, AMD EPYC 9755, Intel Xeon, Intel Xeon 6975P-C).", "search for the lowest product with the learned potential PET-MAD and D3(BJ) (94 atoms): 605 s on 16 vCPUs (AMD EPYC).", "r²SCAN+rVV10 relaxation in our DFT code, with the learned potential PET-MAD choosing the steps, 4 runs (94 atoms): 1,252 to 1,912 s each on 32 vCPUs (AMD EPYC).", "rev-vdW-DF2 single point in our DFT code, with a search for lower electronic states (94 atoms): 955 s on 32 vCPUs (Intel Xeon).", "RPBE single point in our DFT code, with a search for lower electronic states (94 atoms): 476 s on 32 vCPUs (AMD EPYC).", "a run of our DFT code that needed more memory, 2 runs (94 atoms): 895 to 1,367 s each on 60 vCPUs (AMD EPYC).", "a run of our DFT code that needed more memory (94 atoms): 3,274 s on 32 vCPUs (AMD EPYC).", "rev-vdW-DF2 single point of a molecule in our DFT code, with a search for lower electronic states (30 atoms): 30 s on 16 vCPUs (AMD EPYC).", "RPBE single point of a molecule in our DFT code, with a search for lower electronic states (30 atoms): 107 s on 16 vCPUs (Intel Xeon).", "rev-vdW-DF2 single point in our DFT code, with a search for lower electronic states (64 atoms): 794 s on 16 vCPUs (AMD EPYC).", "RPBE single point in our DFT code, with a search for lower electronic states (64 atoms): 976 s on 16 vCPUs (AMD EPYC).", "r²SCAN+rVV10 single point in our DFT code, with a search for lower electronic states (64 atoms): 1,025 s on 60 vCPUs (AMD EPYC).", "rev-vdW-DF2 single points on 3 structures in our DFT code, with a search for lower electronic states (94 atoms): 1,844 s on 32 vCPUs (AMD EPYC).", "RPBE single points on 3 structures in our DFT code, with a search for lower electronic states (94 atoms): 1,562 s on 32 vCPUs (AMD EPYC).", "r²SCAN+rVV10 single points on 3 structures in our DFT code, with a search for lower electronic states (94 atoms): 7,598 s on 32 vCPUs (AMD EPYC).", "r²SCAN+rVV10 force constants by finite differences in our DFT code, 5 runs (30 to 94 atoms): 480 to 8,754 s each on 16 vCPUs (AMD EPYC, Intel Xeon, Intel Xeon 6975P-C)."]}